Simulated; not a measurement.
{"formula": "Nb2CoSi2", "space_group": "Immm", "property": "magnetic moments under pressure", "method": {"name": "r²SCAN, from cells of slightly less and more volume with the shape and atoms relaxed, at 0 K", "program": "dft", "known_error": "In our tests of r²SCAN on three strongly magnetic metals, the net moment's fall with pressure was within 12% of the measured one in two of them, but three times too small in YFe₂, and in 29 crystals whose d ln m/d ln V was 1 or more, another meta-GGA found no magnetic order in half, and typically differed by a factor of two in the rest."}, "caution": "The crystal's structure or ground state is in some doubt; see the notes after the results.", "values": {"log_moment_slope_with_log_volume": 15.5, "hydrostatic_bulk_modulus_GPa": 215}, "structure": {"cell": {"a": 3.596, "b": 5.021, "c": 7.777}, "sites": [["Nb", "4i", 0, 0, 0.2983], ["Co", "2b", 0, 0.5, 0.5], ["Si", "4g", 0, 0.2631, 0]], "relaxed_in": "r²SCAN", "starting_structure": "a guess, made by putting other elements into another crystal's structure, and relaxing or resizing it with learned potentials"}, "ground_state": {"method": "r²SCAN", "program": "dft", "energy_above_hull_meV_per_atom": 0, "magnetic_order": "ferromagnetic", "kind_of_order_is_decided_in_this_method": false}, "notes_on_the_results": {"notes": ["With 2% less and more volume (steps of 0.02 in ln V), and the shape and atoms relaxed, in the same magnetic order, the pressure changes by +4.51 and −4.08 GPa, which is a bulk modulus of 215 GPa. Each 1% of volume changes a by 0.37%, b by 0.32% and c by 0.31%.", "The integral of the spin density's size, which is 0.11 μB per atom, changes by −28.44% when squeezed and by +33.46% when stretched, so d ln m/d ln V is 15.47. The net moment changes by −0.095 and +0.111 μB per formula unit.", "The remaining notes are on the crystal's structure and ground state.", "The magnetic order is undecided, since the lowest states are too close to rank with confidence. DFT often gives a metal weak moments that the real one lacks, so this one's may not be real."]}, "run_times": {"this_property": ["r²SCAN relaxation in a fixed cell, 7 runs (5 atoms, 1,536 k-points, spin-polarised): from 10 s (2 steps) to 21 s (4 steps) on 16 vCPUs (AMD EPYC), summing to 1.7 min."]}}